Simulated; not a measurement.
{"formula": "YRuO3", "space_group": "Pnma", "property": "surface energy and band edges", "of": {"face": "(1 0 0)", "termination": "2 O, with Y at 0.63 Å beneath it as cut"}, "method": {"name": "r²SCAN on a slab, with HSE06 for the band edges that are marked so", "program": "dft", "known_error": "Magnets with a gap are untested, and on ten faces of other crystals ionisation energies were on average 0.8 eV too low in r²SCAN and 0.4 eV off in HSE06, and up to 1.7 and 1.1 too low."}, "notes": ["The slab was started in the crystal's magnetic order, and no other was tried at the face.", "The moments are sizes, for each element's outermost atoms, however deep those lie. Each is within a sphere whose radius is about 0.4 of its atom's shortest bond, so a change in that bond at the face changes the value by that alone.", "The cut breaks 15.5 Y–O (2.28 to 2.49 Å) and 10.3 Ru–O (2.10 Å) bonds per nm², for the two new faces together.", "The slab's atoms weren't shaken in DFT, so any distortion that orders the orbitals at the face may have been missed. In our tests with a U on six faces whose ions have a choice of orbitals, shaking lowered two surface energies, by 12 and 23%.", "The slab is bare and stoichiometric. A learned potential (PET-OMat) chose its cut and starting positions, from which r²SCAN relaxed it, with its middle held. A reconstruction may have been missed.", "The remaining notes are on the crystal's structure and ground state.", "r²SCAN can choose the wrong magnetic order, or give one to a crystal that really has none."], "caution": "The crystal's structure or ground state is in some doubt; see the notes after the results.", "values": {"surface_energy_J_per_m2": 1.54, "ionisation_energy_eV": 4.48, "electron_affinity_eV": 4.17, "ionisation_energy_hse06_eV": 5.04, "electron_affinity_hse06_eV": 3.26, "gap_at_face_eV": 0.31, "tensile_surface_stress_averaged_over_directions_N_per_m": 0.8, "outer_atoms_move_out_from_slab_middle_A": {"O": -0.14}, "moment_within_spheres_of_topmost_atoms_μB": {"Ru": 1.46}, "their_moment_within_spheres_in_the_crystal_μB": {"Ru": 0.58}}, "structure": {"cell": {"a": 5.897, "b": 7.504, "c": 5.168}, "sites": [["Y", "4c", 0.0809, 0.25, 0.4678], ["Ru", "4a", 0, 0, 0], ["O", "4c", 0.4403, 0.25, 0.6303], ["O", "8d", 0.1877, 0.5583, 0.6774]], "relaxed_in": "r²SCAN", "starting_structure": "a calculated one from the Materials Cloud three-dimensional crystals database, as copied in the data set Massive Atomic Diversity", "slab": {"atoms": 60, "thickness_A": 17.7, "surface_cell": {"a": 5.17, "b": 7.5, "gamma": 90.0}}}, "ground_state": {"method": "r²SCAN", "program": "dft", "energy_above_hull_meV_per_atom": 76, "magnetic_order": "antiferromagnetic"}, "notes_on_the_results": {"notes": ["The remaining notes are on the crystal's structure and ground state.", "Without a U, the gap in r²SCAN of a compound with moments on an open d shell can be several times too narrow.", "The ground state leaves out spin–orbit coupling, which is strong on Ru, and can change or remove the moments, and with them the order and any gap."]}, "run_times": {"this_property": ["The learned potential PET-OMat, first guess at the structure, which DFT may not use (20 atoms): 13 s on 4 vCPUs (AMD EPYC).", "The learned potential PET-OMat, screening and relaxations of candidate slabs, 4 runs: from 79 s (at most 96 atoms, 1 face) to 5.2 min (at most 200 atoms, 3 faces) on 16 vCPUs, summing to 12 min.", "r²SCAN single point, with its SCF unconverged (60 atoms, 30 k-points, spin-polarised, cell with vacuum): 14 min on 16 vCPUs (Intel Xeon).", "r²SCAN single point (60 atoms, 30 k-points, spin-polarised, cell with vacuum): 13 min on 32 vCPUs (AMD EPYC).", "r²SCAN single point, 14 runs (spin-polarised): from 19 s (20 atoms, 144 k-points) to 35 min (60 atoms, 110 k-points, cell with vacuum) on 16 vCPUs, summing to 83 min.", "r²SCAN relaxation in a fixed cell, 7 runs (spin-polarised, cell with vacuum): from 4.5 min (40 atoms, 15 k-points, 7 steps) to 21 min (40 atoms, 12 k-points, 9 steps) on 16 vCPUs, summing to 84 min.", "HSE06 single point with band energies (20 atoms, 36 k-points, bands at 6 k-points, spin-polarised): 4.0 min on 16 vCPUs (AMD EPYC).", "r²SCAN single point with band energies (20 atoms, 36 k-points, bands at 1 k-point, spin-polarised): 26 s on 4 vCPUs (AMD EPYC).", "r²SCAN single point with band energies, 3 runs (spin-polarised): from 17 s (20 atoms, 96 k-points, bands at 1 k-point) to 16 min (60 atoms, 20 k-points, bands at 29 k-points, cell with vacuum) on 16 vCPUs, summing to 26 min.", "HSE06 single point, unfinished (40 atoms, 16 k-points, spin-polarised, cell with vacuum): 6.7 h on 16 vCPUs (AMD EPYC).", "HSE06 single point, 2 runs (40 atoms, spin-polarised, cell with vacuum): 40 min (9 k-points) and 44 min (12 k-points) on 16 vCPUs (AMD EPYC).", "Together these used 195 vCPU-hours.", "These runs were for 3 cuts of its faces together."]}}